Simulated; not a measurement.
{"formula": "MnCl2·2H2O", "space_group": "C2/m", "property": "electric field gradients and quadrupole couplings", "method": {"name": "r²SCAN+U+rVV10 (U = 1.7 eV on Mn)", "program": "dft", "known_error": "In our tests on 74 crystals, none a known magnet or with a U, 83 quadrupole couplings lay typically 10% from the measured ones, but small ones can be far off, and in four salts with nearly degenerate d orbitals Fe's Mössbauer splittings were mostly 1.6 to 3 times too large."}, "notes": ["The gradients are for atoms at rest. Vzz is the tensor's principal value of largest size. A coupling is the size of eQVzz/h, for the isotope's tabulated quadrupole moment Q (Stone, IAEA, INDC(NDS)-0833, 2021).", "The gradients are those of the magnetic state, whose order, uneven filling of the orbitals or slight distortion can give a site a gradient or an asymmetry that the structure's symmetry forbids. Where it makes a site's atoms differ, the largest is given. An NQR line leaves out the hyperfine field of that order, which would split it.", "Our tests had no ²H. Where water or a CH₃, NH₃ or NH₄ group turns, a measured coupling is an average, and can be far smaller.", "The remaining notes are on the crystal's structure and ground state.", "In our tests on oxides of divalent Mn or Ni, the gap in r²SCAN with a U was mostly too narrow, by up to 1.8 eV.", "r²SCAN+U+rVV10 can choose the wrong magnetic order, or give one to a crystal that really has none."], "caution": "Some of these results are doubtful; see the notes after them.", "structure": {"cell": {"a": 7.232, "b": 8.659, "c": 3.666, "beta": 97.5}, "sites": [["Mn", "2a", 0, 0, 0], ["O", "4g", 0, 0.2457, 0], ["H", "8j", 0.0825, 0.3126, 0.1608], ["Cl", "4i", 0.2478, 0, 0.5517]], "relaxed_in": "r²SCAN+U+rVV10 (U = 1.7 eV on Mn)", "starting_structure": "a measured one from the Crystallography Open Database"}, "values": {"sites": {"Mn": {"Vzz_1e21_V_per_m2": -3.87, "asymmetry": 0.2, "isotope": "55Mn", "quadrupole_coupling_size_MHz": 30.9, "highest_NQR_line_MHz": 9.2}, "O": {"Vzz_1e21_V_per_m2": -15.8, "asymmetry": 0.62, "isotope": "17O", "quadrupole_coupling_size_MHz": 9.78, "highest_NQR_line_MHz": 2.76}, "H": {"Vzz_1e21_V_per_m2": 3.79, "asymmetry": 0.14, "isotope": "2H", "quadrupole_coupling_size_MHz": 0.262, "highest_NQR_line_MHz": 0.206}, "Cl": {"Vzz_1e21_V_per_m2": -3.68, "asymmetry": 0.89, "Vzz_axis": "along b", "isotope": "35Cl", "quadrupole_coupling_size_MHz": 7.28, "highest_NQR_line_MHz": 4.09}}}, "ground_state": {"method": "r²SCAN+U+rVV10", "program": "dft", "energy_above_hull_meV_per_atom": 0, "magnetic_order": "antiferromagnetic"}, "notes_on_the_results": {"notes": ["By Löwdin's projections, Cl's p orbital along the axis of Vzz holds 1.91 electrons, and the two across it 1.87 each on average. These counts move charge from anions to cations, so they compare only between sites with like neighbours, and to about 0.03 electron. In our tests an imbalance of under 0.2 electron followed the gradient poorly.", "Where the asymmetry is near 1, Vzz's sign and axis say little."]}, "run_times": {"this_property": ["r²SCAN+U+rVV10 single point with electric field gradients (18 atoms, 192 k-points, spin-polarised): 13 s on 16 vCPUs (AMD EPYC).", "r²SCAN+U+rVV10 single point (18 atoms, 192 k-points, spin-polarised): 14 s on 16 vCPUs (AMD EPYC).", "Together these used 7.2 vCPU-minutes."]}}